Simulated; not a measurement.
{"formula": "BaMo(PO4)2", "space_group": "C2/m", "property": "altermagnetism and spin splitting", "method": {"name": "r²SCAN+U (U = 2.7 eV on Mo)", "program": "dft", "known_error": "Its classing of a given order agreed with a second analysis for all 137 antiferromagnets in our tests, so it is as sure as the calculated order and structure."}, "notes": ["In the calculated order, spins are opposed in half of the Mo–Mo pairs at 4.88 Å and in all at 5.31 Å. The real crystal's pattern can be another.", "The remaining notes are on the crystal's structure and ground state.", "The gap in r²SCAN+U may be too narrow, but a U on Mo or W can also open a gap in a crystal that is really a metal.", "r²SCAN+U can choose the wrong magnetic order, or give one to a crystal that really has none."], "values": {"is_altermagnet": false, "largest_spin_moment_within_a_sphere_μB": 1.1}, "measured": ["Measured: ordered moment 1.42 μB (for Mo, with a calculated covalent form factor, at 1.5 K, by neutron diffraction, on a powder).", "Measured: ordered moment 1.42 μB (monoclinic yavapaiite-type, for Mo, 1.5 K, neutron powder diffraction)."], "structure": {"cell": {"a": 8.18, "b": 5.314, "c": 7.854, "beta": 95.15}, "sites": [["Ba", "2a", 0, 0, 0], ["Mo", "2c", 0, 0, 0.5], ["P", "4i", 0.3725, 0, 0.7104], ["O", "4i", 0.2378, 0, 0.5592], ["O", "4i", 0.3125, 0, 0.8868], ["O", "8j", 0.0218, 0.2619, 0.3102]], "relaxed_in": "r²SCAN+U (U = 2.7 eV on Mo)", "starting_structure": "a measured one from the Crystallography Open Database"}, "ground_state": {"method": "r²SCAN+U", "program": "dft", "energy_above_hull_meV_per_atom": 0, "magnetic_order": "antiferromagnetic"}, "notes_on_the_results": {"notes": ["It isn't an altermagnet, since a translation takes one spin's atoms to the other's, which makes the two spins' bands the same at every k-point. None of the orders that were searched is one."]}}